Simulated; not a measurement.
{"formula": "Cs3VO(CO3)(O2)2", "space_group": "Cm", "property": "lattice thermal conductivity", "of": {"temperature_K": 300}, "method": {"name": "the phonons' Boltzmann equation with three-phonon, four-phonon and isotope scattering, and wave-like tunnelling between branches, on forces from r²SCAN", "program": "The DFT code, and phono3py 4.13, with our own scripts for the force constants, the four-phonon rates and the isotopes' scattering", "known_error": "In our test of r²SCAN near 300 K on 7 crystals with such strongly damped phonons, it was typically a factor of 1.4 from the measured value, and mostly too low. Our first tests had four-phonon rates from the quartic constants alone. With this record's method, on r²SCAN's or r²SCAN+rVV10's forces from the DFT code, 68 crystals' conductivities near 300 K lay a median of 12% above their measured values, and missed them by a factor of 1.3 on average. Most of those have no molecular ion."}, "notes": ["The conductivity is a mean over directions, for the perfect lattice as it is at 0 K, whether or not that survives to this temperature.", "The force constants were fitted to the forces in 142 randomly displaced supercells, with Born charges found by perturbation theory with r²SCAN.", "The strongest bonds set the cubic forces' share, which says little of a loosely held atom.", "The carriers' medians are weighted by the heat that each mode carries, and that of the free path needn't be the product of the other two. These medians follow whichever modes still carry the heat, so more scattering can raise them.", "Branches are counted from the lowest at each wavevector.", "The phonons' mesh has 630 wavevectors, and a listed mode's share of the heat is that of all its equivalent wavevectors together. The modes nearest Γ also stand for the longer waves that the mesh misses, so their shares, and those of the lowest frequencies, depend on the mesh. The four-phonon rates are sampled at random, so the lifetime and share of a mode that is scattered mostly that way can be far off.", "Tunnelling between branches is in the conductivity, and is left out of the shares of the heat and of the medians.", "An element's sites are numbered in the order in which the structure lists them.", "Wavevectors q are in the reciprocal axes of the conventional cell. After ≡ comes the shortest equivalent one.", "The remaining notes are on the crystal's structure and ground state.", "In a chromate or an alkali metal's vanadate, the gap in r²SCAN can be too wide, as four were by 15 to 23% in our tests."], "caution": "Some of these results are doubtful; see the notes after them.", "structure": {"cell": {"a": 9.45, "b": 10.113, "c": 6.18, "beta": 123.3}, "sites": [["Cs", "2a", 0, 0, 0], ["Cs", "4b", 0.0321, 0.2808, 0.5468], ["V", "2a", 0.4038, 0, 0.9144], ["C", "2a", 0.7264, 0, 0.2418], ["O", "2a", 0.3001, 0, 0.6001], ["O", "2a", 0.634, 0, 0.3353], ["O", "2a", 0.6404, 0, 0.9857], ["O", "2a", 0.8855, 0, 0.3765], ["O", "4b", 0.2978, 0.127, -0.003], ["O", "4b", 0.4258, 0.1896, 0.9728]], "relaxed_in": "r²SCAN", "starting_structure": "a measured one from the Crystallography Open Database"}, "values": {"conductivity_W_per_m_K": 0.56, "conductivity_by_axis_W_per_m_K": {"a": 0.47, "b": 0.53, "c": 0.64}, "principal_conductivities_W_per_m_K": [0.47, 0.53, 0.68], "isotopically_pure_conductivity_W_per_m_K": 0.56, "conductivity_in_100_nm_grains_W_per_m_K": 0.49, "conductivity_by_axis_within_one_100_nm_grain_W_per_m_K": {"a": 0.42, "b": 0.46, "c": 0.56}, "frequency_below_which_heat_is_carried_in_100_nm_grains_cm-1": {"50%": 28, "90%": 78}, "percent_of_heat_by_the_lowest_three_branches_in_100_nm_grains": 75, "lattice_thermal_diffusivity_mm2_per_s": 0.35, "isochoric_heat_capacity_MJ_per_m3_K": 1.61, "heat_carriers": {"median_free_path_nm": null, "median_speed_km_per_s": 1.5, "median_lifetime_ps": null, "percent_of_heat_capacity_that_carries_half_the_heat": null}, "frequency_below_which_heat_is_carried_cm-1": {"50%": 26, "90%": 72}, "percent_of_heat_by_frequency_cm-1": {"0 to 20": 33, "20 to 40": 42, "40 to 60": 11, "60 to 80": 6, "80 to 100": 2, "100 to 120": 1, "over 120": 4}, "percent_of_heat_by_branch": {"1": 23, "2": 29, "3": 26, "4": 3, "5": 2, "6": 2, "7 to 39": 14}, "modes_that_carry_the_most_heat": [{"branch": 3, "at": "q = (1/7, 1/5, −1/9)", "equivalent_wavevectors": 4, "frequency_cm-1": 28, "speed_km_per_s": 3.0, "lifetime_ps": null, "percent_of_heat": null}, {"branch": 2, "at": "q = (0, 1/5, 0)", "equivalent_wavevectors": 2, "frequency_cm-1": 12, "speed_km_per_s": 1.8, "lifetime_ps": null, "percent_of_heat": null}, {"branch": 3, "at": "q = (1/7, 0, −1/9)", "equivalent_wavevectors": 2, "frequency_cm-1": 19, "speed_km_per_s": 3.0, "lifetime_ps": null, "percent_of_heat": null}, {"branch": 3, "at": "q = (1/7, 1/5, 0)", "equivalent_wavevectors": 4, "frequency_cm-1": 26, "speed_km_per_s": 2.9, "lifetime_ps": null, "percent_of_heat": null}, {"branch": 1, "at": "q = (1/7, 0, −1/9)", "equivalent_wavevectors": 2, "frequency_cm-1": 9, "speed_km_per_s": 1.6, "lifetime_ps": null, "percent_of_heat": null}, {"branch": 3, "at": "q = (0, 1/5, 1/9)", "equivalent_wavevectors": 4, "frequency_cm-1": 32, "speed_km_per_s": 3.1, "lifetime_ps": null, "percent_of_heat": null}, {"branch": 3, "at": "q = (0, 1/5, 0)", "equivalent_wavevectors": 2, "frequency_cm-1": 20, "speed_km_per_s": 3.0, "lifetime_ps": null, "percent_of_heat": null}, {"branch": 1, "at": "q = (1/7, 0, 0)", "equivalent_wavevectors": 2, "frequency_cm-1": 8, "speed_km_per_s": 1.5, "lifetime_ps": null, "percent_of_heat": null}], "heat_capacity_weighted_anharmonic_linewidth_percent_of_frequency": 5.3, "cubic_forces_at_classical_thermal_displacements_percent_of_harmonic": 16, "four_phonon_percent_of_heat_carrying_phonons_scattering": 15, "tunnelling_percent_of_conductivity": 22}, "ground_state": {"method": "r²SCAN", "program": "dft", "energy_above_hull_meV_per_atom": 48, "magnetic_order": "none"}, "notes_on_the_results": {"notes": ["The isotopes' scattering is by Tamura's formula, with each atom's density of modes from our own sum over 25,641 wavevectors, in place of phono3py's widths.", "The four-phonon rates are our own sum of the golden rule. Beside the quartic constants, their amplitude has the cubic ones in second order, which cancel much of the quartic term where stiff bonds swing.", "Resonances, which the three-phonon rates already count, are subtracted from the four-phonon ones, and a rate that then falls below zero is set to zero.", "The direction of the lowest principal value lies 6° from a.", "In a piezoelectric crystal single modes' lifetimes are sensitive to the dynamical quadrupoles, which are left out. So the listed modes have no lifetimes or shares of the heat, and only the speed is given for the carriers.", "The conductivity would be 15% higher without four-phonon scattering, and unchanged in the relaxation-time approximation.", "Our own correction for the longest sound waves, which phono3py's mesh samples poorly, gives 12% of the conductivity.", "The grains' walls are taken to scatter every phonon. The conductivity in grains includes 0.13 W/(m K) of tunnelling, which was calculated again with the walls' scattering added to the modes' widths. The values by axis within one grain include tunnelling.", "Tunnelling isn't calculated again for the mean values without four-phonon scattering and with one isotope of each element, but is held at 0.13 W/(m K).", "By the fitted force constants, the lowest optical mode at Γ is 47 cm⁻¹, with 85% of its kinetic energy on Cs (84% on Cs2) and 13% on O; and the lowest mode of the waves that double the cell, at the zone-boundary point q = (1, 0, 0) ≡ (0, 1, 0), is 28 cm⁻¹, with 76% of its kinetic energy on Cs (43% on Cs2 and 33% on Cs1) and 16% on O. Under 40 cm⁻¹ the fit can be off by tens of cm⁻¹, and can hide a weak instability. A mode can be low because its atoms are heavy, so these shares needn't show which atom is held most loosely.", "At 300 K its phonons are strongly damped. Heat then also shifts their frequencies, which is left out, and can change the value by a third or more.", "A separate calculation of its harmonic spectrum, by frozen waves, found no imaginary mode at its own wavevectors."]}, "run_times": {"this_property": ["Drawing of randomly displaced supercells: 3 s on 4 vCPUs (AMD EPYC).", "r²SCAN single point, 86 runs: from 13 s (39 atoms, 4 k-points) to 28 s (39 atoms, 2×2×2 k-mesh) on 4 vCPUs (AMD EPYC), summing to 28 min.", "r²SCAN single point, 60 runs: from 5 s (65 atoms, 4 k-points) to 16 s (52 atoms, 2×2×2 k-mesh) on 16 vCPUs (AMD EPYC), summing to 9.9 min.", "r²SCAN DFPT permittivity and Born charges with their ground state (13 atoms, 75 k-points, further k-points of its own for the field's response): 16 s on 16 vCPUs (AMD EPYC).", "phono3py and our own script, phonon Boltzmann transport with three-phonon scattering and randomly sampled four-phonon processes, after a fit of force constants to given forces (13 atoms, 630 three-phonon q-points): 17 min on 16 vCPUs (AMD EPYC).", "Together these used 9.1 vCPU-hours."]}}